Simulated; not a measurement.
{"formula": "ScZnGa", "space_group": "P6_3mc", "property": "electric field gradients and quadrupole couplings", "method": {"name": "r²SCAN", "program": "dft", "known_error": "In our tests on 74 crystals, 83 quadrupole couplings of various elements lay typically 10% from the measured ones, and within 25% four times in five, though small ones can be far off."}, "notes": ["The gradients are for atoms at rest. Vzz is the tensor's principal value of largest size. A coupling is the size of eQVzz/h, for the isotope's tabulated quadrupole moment Q (Stone, IAEA, INDC(NDS)-0833, 2021)."], "caution": "Some of these results are doubtful; see the notes after them.", "values": {"sites": {"Sc": {"Vzz_1e21_V_per_m2": -1.95, "asymmetry": 0.0, "isotope": "45Sc", "quadrupole_coupling_size_MHz": 10.3, "highest_NQR_line_MHz": 2.22}, "Zn": {"Vzz_1e21_V_per_m2": 2.94, "asymmetry": 0.0, "isotope": "67Zn", "quadrupole_coupling_size_MHz": 8.67, "highest_NQR_line_MHz": 2.6}, "Ga": {"Vzz_1e21_V_per_m2": 4.25, "asymmetry": 0.0, "Vzz_axis": "along c (towards a neighbouring Zn)", "isotope": "69Ga", "quadrupole_coupling_size_MHz": 17.6, "highest_NQR_line_MHz": 8.78}}}, "structure": {"cell": {"a": 4.252, "c": 6.652}, "sites": [["Sc", "2a", 0, 0, 0], ["Zn", "2b", "1/3", "2/3", 0.205], ["Ga", "2b", "1/3", "2/3", 0.7871]], "relaxed_in": "r²SCAN", "starting_structure": "a calculated one, made by putting other elements into a structure from the Materials Project or the Crystallography Open Database and relaxing it with the learned potential PET-OMat"}, "ground_state": {"method": "r²SCAN", "program": "dft", "energy_above_hull_meV_per_atom": 0, "magnetic_order": "none"}, "notes_on_the_results": {"notes": ["By Löwdin's projections, Ga's p orbital along the axis of Vzz holds 1.01 electrons, and the two across it 1.11 each on average. These counts move charge from anions to cations, so they compare only between sites with like neighbours, and to about 0.03 electron. In our tests an imbalance of under 0.2 electron followed the gradient poorly.", "At Sc and Zn, a coarser mesh of k-points may change the gradient by up to a quarter, or by 0.04 × 10²¹ V/m² where it is small."]}, "run_times": {"this_property": ["r²SCAN single point with electric field gradients, 2 runs (6 atoms): 31 s (2,250 k-points) and 51 s (4,693 k-points) on 4 vCPUs (AMD EPYC).", "r²SCAN single point (6 atoms, 1,152 k-points): 21 s on 4 vCPUs (AMD EPYC).", "Together these used 6.9 vCPU-minutes."]}}